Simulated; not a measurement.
{"formula": "Ba3Si6O9N4", "space_group": "P3", "property": "Seebeck coefficient against doping and temperature", "of": {"carriers": "holes"}, "method": {"name": "Boltzmann equation at a constant relaxation time, on HSE06's bands with spin–orbit coupling, as our own script fitted them to its levels and r²SCAN's", "program": "The DFT code and BoltzTraP2 26.3.1"}, "notes": ["BoltzTraP2 interpolated the bands from 55 k-points that symmetry leaves distinct, and misses further points near the edges by about 1 meV.", "Each mass is that of one parabolic band with as many holes and the same conductivity or Seebeck coefficient.", "The values without an axis are for grains of all orientations side by side.", "While one sign of carrier conducts, the coefficient depends on how the relaxation time changes with energy, and not on its length. The second set of values has scattering in proportion to the density of states, which in doped crystals missed measurements by more, nearly always falling short, and sometimes had the wrong sign.", "The highest power factor is sought among the dopings of 10¹⁷ to 10²¹ per cm³ that give the coefficient the carriers' own sign, and leave the Fermi level within 0.5 eV of the gap.", "Doping only moves the Fermi level in the static crystal's bands, which is crude at 10²¹ per cm³. Phonon drag and polarons are left out, and whether the crystal can be so doped or so heated isn't calculated.", "The remaining notes are on the crystal's structure and ground state.", "The gap in r²SCAN is typically 20 to 30% too narrow, by our tests."], "caution": "Some of these results are doubtful; see the notes after them.", "values": {"net_doping_per_cm3": [1e+18, 1e+19, 1e+20, 1e+21], "seebeck_coefficient_microvolt_per_K": {"300 K": [754, 555, 356, 154], "600 K": [784, 585, 386, 182], "900 K": [796, 597, 398, 194]}, "seebeck_coefficient_with_scattering_by_density_of_states_microvolt_per_K": {"300 K": [766, 568, 372, 191], "600 K": [816, 618, 419, 217], "900 K": [821, 622, 423, 218]}, "seebeck_coefficient_by_axis_microvolt_per_K": {"a": {"300 K": [763, 564, 366, 162], "600 K": [788, 590, 391, 186], "900 K": [797, 599, 400, 195]}, "c": {"300 K": [696, 497, 298, 88], "600 K": [737, 538, 339, 137], "900 K": [775, 577, 378, 182]}}, "conductivity_over_relaxation_time_1e18_per_ohm_m_s": {"300 K": [0.0044, 0.044, 0.44, 4.0], "600 K": [0.0035, 0.035, 0.35, 3.3], "900 K": [0.0029, 0.029, 0.29, 2.7]}, "conductivity_over_relaxation_time_by_axis_1e18_per_ohm_m_s": {"a": {"300 K": [0.0057, 0.057, 0.56, 5.4], "600 K": [0.0048, 0.048, 0.47, 4.5], "900 K": [0.004, 0.04, 0.4, 3.7]}, "c": {"300 K": [0.0019, 0.018, 0.18, 1.3], "600 K": [0.00094, 0.0094, 0.092, 0.73], "900 K": [0.00066, 0.0066, 0.065, 0.56]}}, "fermi_level_below_the_valence_band_top_eV": {"300 K": [-0.17, -0.11, -0.05, 0.02], "600 K": [-0.39, -0.27, -0.15, -0.02], "900 K": [-0.61, -0.43, -0.25, -0.06]}, "conductivity_mass_in_electron_masses": {"300 K": [6.4, 6.4, 6.5, 7.0], "600 K": [8.1, 8.1, 8.1, 8.7], "900 K": [9.8, 9.8, 9.8, 10]}, "seebeck_mass_in_electron_masses": {"300 K": [7.5, 7.5, 7.4, 6.3], "600 K": [4.7, 4.7, 4.7, 4.1], "900 K": [3.5, 3.5, 3.4, 3.0]}, "highest_power_factor_over_relaxation_time_1e10_W_per_m_K2_s": {"300 K": 10, "600 K": 11, "900 K": 10}, "doping_at_that_power_factor_per_cm3": {"300 K": 7e+20, "600 K": 9e+20, "900 K": 1e+21}, "seebeck_coefficient_at_that_power_factor_microvolt_per_K": {"300 K": 189, "600 K": 196, "900 K": 198}, "gap_of_these_bands_eV": 6.05}, "structure": {"cell": {"a": 7.256, "c": 6.796}, "sites": [["Ba", "1a", 0, 0, 0], ["Ba", "1b", "1/3", "2/3", 0.1277], ["Ba", "1c", "2/3", "1/3", 0.1891], ["Si", "3d", 0.0403, 0.7868, 0.4843], ["Si", "3d", 0.451, 0.0738, 0.6962], ["O", "3d", 0.0097, 0.7205, 0.257], ["O", "3d", 0.1188, 0.4107, 0.5447], ["O", "3d", 0.3924, 0.016, 0.9226], ["N", "1a", 0, 0, 0.5333], ["N", "3d", 0.4251, 0.2942, 0.6319]], "relaxed_in": "r²SCAN", "starting_structure": "a calculated one from the Materials Project"}, "ground_state": {"method": "r²SCAN", "program": "dft", "energy_above_hull_meV_per_atom": 0, "magnetic_order": "none"}, "notes_on_the_results": {"notes": ["The holes are so heavy that they may hop rather than move in bands, which the calculation assumes.", "The bands are r²SCAN's, corrected by a fit to HSE06's own levels at 34 k-points. Near the edges the fit misses a point that is left out of it by about 1 meV, on average.", "The bands have a gap of 6.05 eV, against a gap of 5.13 eV in r²SCAN with spin–orbit coupling.", "Within 0.3 eV of their top, the valence bands have maxima at a point near k = (0.33, 0.33, 0.28) (2 valleys), at a point near k = (0.33, 0.33, 0.27) (2 valleys, with one spin, 0.17 eV lower) and at a point near k = (0.33, 0.33, 0.25) (2 valleys, with one spin, 0.19 eV lower). Here k is in the reciprocal axes of the conventional cell. Valleys with a barrier of under 15 meV between them count as one. Where the coupling parts the spins, a valley that is named for a point may lie beside it."], "on_the_method": {"known_error": "In our only tests with gaps over 1 eV in r²SCAN, on three oxides and TiCoSb, whose gaps reach 2.2 eV, it fell short of all 14 measured coefficients, typically by a third."}}, "run_times": {"this_property": ["r²SCAN+SOC single point with band energies, 5 runs (22 atoms, 4×4×4 k-mesh): from 22 s (bands at 4 k-points) to 78 s (bands at 63 k-points) on 16 vCPUs (AMD EPYC), summing to 3.3 min.", "Gaussian-process model of a hybrid's correction to the bands, 3 runs: 2 s each on 4 vCPUs (AMD EPYC), summing to 6 s.", "HSE06+SOC single point with band energies, 2 runs (22 atoms, 12 k-points, light settings): 5.7 min (bands at 12 k-points) and 8.9 min (bands at 18 k-points) on 16 vCPUs (AMD EPYC).", "BoltzTraP2, band interpolation and Boltzmann transport (22 atoms, 18 bands, 55 irreducible k-points): 7 s on 4 vCPUs (AMD EPYC).", "BoltzTraP2, band interpolation and search for valleys (22 atoms, 18 bands, 55 irreducible k-points): 3 s on 4 vCPUs (AMD EPYC).", "Together these used 4.8 vCPU-hours."]}}